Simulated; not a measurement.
{"formula": "ThAu2Al2", "space_group": "P4/nmm", "property": "plasma frequency and Fermi velocity", "method": {"name": "r²SCAN", "program": "The DFT code and BoltzTraP2 26.3.1", "known_error": "In our tests on 28 metals, its plasma frequencies missed the measured ones by 13% in the median and were mostly too high, most of all in the magnets Fe and FeSn, at 1.7 and 2.6 times the measured."}, "notes": ["BoltzTraP2 interpolated the bands from 252 irreducible k-points. The sums over the Fermi surface are at 300 K, without spin–orbit coupling. The plasma frequency is Drude's, unscreened. All electrons are taken to have one mean free path λ, which isn't calculated. Correlations that make electrons heavier are left out."], "structure": {"origin_choice": 2, "cell": {"a": 4.398, "c": 10.406}, "sites": [["Th", "2c", 0.25, 0.25, 0.2474], ["Au", "2a", 0.75, 0.25, 0], ["Au", "2c", 0.25, 0.25, 0.6295], ["Al", "2b", 0.75, 0.25, 0.5], ["Al", "2c", 0.25, 0.25, 0.8694]], "relaxed_in": "r²SCAN", "starting_structure": "a calculated one from the Materials Project"}, "values": {"plasma_frequency_eV": 4.59, "rms_fermi_velocity_1e5_m_per_s": 6.74, "resistivity_times_mean_free_path_1e-16_ohm_m2": 16.3, "lowest_plasma_frequency_eV": 3.38, "highest_plasma_frequency_eV": 5.09, "resistivity_times_mean_free_path_along_best_axis_1e-16_ohm_m2": 13.5, "resistivity_times_mean_free_path_along_worst_axis_1e-16_ohm_m2": 28.0}, "ground_state": {"method": "r²SCAN", "program": "dft", "energy_above_hull_meV_per_atom": 0, "magnetic_order": "none"}, "notes_on_the_results": {"notes": ["The plasma frequency is 5.09 eV in the ab plane and 3.38 along c, with a root mean square of 4.59. On their own k-mesh, these sums have 0.36 states per eV and atom at the Fermi level.", "The resistivity times λ is 13.5 × 10⁻¹⁶ Ω m² in the ab plane and 28.0 along c, with a harmonic mean of 16.3."]}, "run_times": {"this_property": ["r²SCAN single point with band energies (10 atoms, 256 k-points, bands at 50 k-points): 23 s on 4 vCPUs (AMD EPYC).", "r²SCAN single point with band energies, 4 runs (10 atoms, 256 k-points): from 10 s (bands at 115 k-points) to 21 s (bands at 320 k-points) on 16 vCPUs (AMD EPYC), summing to 58 s.", "BoltzTraP2, band interpolation and Boltzmann transport, 3 runs (10 atoms, 5 bands): from 5 s (252 irreducible k-points) to 6 s (115 irreducible k-points) on 4 vCPUs (AMD EPYC), summing to 17 s.", "Together these used 18 vCPU-minutes."]}}